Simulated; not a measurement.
{"formula": "WMo2Cr3", "space_group": "Cmmm", "property": "orbital make-up of the electronic states", "method": {"name": "r²SCAN, with Löwdin's projections of the states", "program": "our DFT code", "known_error": "In our tests on 61 crystals, our DFT code and VASP agreed within 0.05 eV on a centre and 1 point on a share nine times in ten, but another choice of orbitals often changes a share by 10 to 60% of itself, and typically moves a centre by 0.1 eV, or by 0.3 for an early metal's d and 0.7 for a metal's p."}, "notes": ["Our DFT code projects the states on free atoms' orbitals, made orthogonal by Löwdin's method, and our own script averages over energy, so counts and shares are approximate.", "A shell's centre is the mean energy of the middle 80% of its filled states, over all its element's atoms, and its marks are the means around their 10% and 90% points. Its count includes its share of the bonds, so a formally empty shell has one too.", "Energies are from the Fermi level, and states are counted down to −17 eV. A shell may have gaps between its marks, so its centre is a mean and needn't be a level. Weight in a distant band can pull a mark far out, and the centre too.", "Densities of states are of both spins, and are converged to about 5%, except beside narrow peaks and in dips. Those at the Fermi level are averaged over about 0.1 eV, so beside a steep edge they take in its tail.", "The rest of the states lies in shells that aren't named, such as most elements' outer s, or in no orbital, as between the atoms. Most metals' empty p shells aren't projected on, so their neighbours' counts and shares take in part of that weight.", "These states are calculated without spin–orbit coupling, which would split W 5d.", "The remaining notes are on the crystal's structure and ground state.", "r²SCAN puts the magnetic metals Cr, Fe and Co too low in energy beside many of their compounds, so one that has been made can seem unstable, most of all where that element is among its competing phases."], "caution": "The crystal's structure or ground state is in some doubt; see the notes after the results.", "values": {"filled_shells": {"W 5d": {"electrons_per_atom": 4.9, "centre_eV": -3.1, "lower_mark_eV": -4.8, "upper_mark_eV": -1.3}, "Mo 4d": {"electrons_per_atom": 5.2, "centre_eV": -3.01, "lower_mark_eV": -4.8, "upper_mark_eV": -1.3}, "Cr 3d": {"electrons_per_atom": 5.1, "centre_eV": -2.33, "lower_mark_eV": -4.3, "upper_mark_eV": -0.8}}, "states_at_the_fermi_level_per_eV_per_atom": 0.46, "mean_states_per_eV_per_atom_in_ranges_from_the_fermi_level": {"−1.5 to 0 eV": 0.8, "−0.3 to 0 eV": 0.41, "0 to 0.3 eV": 0.55, "0 to 1.5 eV": 1.25}, "shares_at_the_fermi_level_percent": {"Cr 3d": 55, "Mo 4d": 23, "W 5d": 9, "the rest": 12}, "states_at_the_fermi_level_per_eV_per_atom_of_its_element": {"W 5d": 0.25, "Mo 4d": 0.32, "Cr 3d": 0.51}}, "structure": {"cell": {"a": 4.258, "b": 12.772, "c": 3.009}, "sites": [["W", "2a", 0, 0, 0], ["Mo", "4i", 0, 0.3335, 0], ["Cr", "2c", 0.5, 0, 0.5], ["Cr", "4j", 0, 0.1669, 0.5]], "relaxed_in": "r²SCAN", "starting_structure": "a calculated one from the Alexandria database"}, "ground_state": {"method": "r²SCAN", "program": "our DFT code", "energy_above_hull_meV_per_atom": 171, "magnetic_order": "ferrimagnetic"}, "notes_on_the_results": {"notes": ["Within 1.5 eV of the Fermi level the density of states, per eV and atom and averaged over about 0.1 eV, is highest (2.25) at +1.30 eV. Within 1.5 eV of the Fermi level it is lowest (0.38) at −0.30 eV.", "The remaining notes are on the crystal's structure and ground state.", "DFT often gives a metal weak moments that the real one lacks, so this one's may not be real."]}, "run_times": {"this_property": ["Our DFT code, r²SCAN single point with density of states (6 atoms, 972 k-points, 5,632-point k-mesh for the density of states, spin-polarised): 64 s on 16 vCPUs (AMD EPYC)."]}}